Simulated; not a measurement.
{"formula": "Bi4Mn6O19", "space_group": "I23", "property": "Bader charges", "method": {"name": "r²SCAN+U (U = 1.7 eV on Mn), with Bader's analysis of the density", "program": "our DFT code", "known_error": "In our tests on over 100 crystals, our DFT code's and VASP's mean charges of an element differed by 0.01 e in the median, and by about 0.3 e at most, in perchlorates, where our DFT code's match a calculation with all the electrons."}, "notes": ["Sites are numbered by element in the order of the structure's list, and are given only where an element's atoms differ by 0.05 e or more.", "A Bader charge is not an oxidation state: in a salt it's usually smaller, and in an alloy it also counts how the atoms share the space.", "Our own script averages the atoms' charges, and gives any maximum of the density on a bond between two like atoms of a non-metal or metalloid to those atoms.", "Electrons between the atoms, as in an electride, count as an atom's unless the density has a maximum there.", "The values leave out spin–orbit coupling.", "The remaining notes are on the crystal's structure and ground state.", "r²SCAN+U can choose the wrong magnetic order, or give one to a crystal that really has none."], "caution": "The crystal's structure or ground state is in some doubt; see the notes after the results.", "structure": {"cell": {"a": 8.655}, "sites": [["Bi", "8c", 0.1642, 0.1642, 0.1642], ["Mn", "12e", 0.1597, 0.5, 0], ["O", "2a", 0, 0, 0], ["O", "12d", 0.3513, 0, 0], ["O", "24f", 0.0317, 0.2862, 0.6732]], "relaxed_in": "r²SCAN+U (U = 1.7 eV on Mn)", "starting_structure": "a calculated one from the Alexandria database"}, "values": {"mean_charges_e": {"Bi": 2.12, "Mn": 2.01, "O": -1.08}, "charges_of_unlike_sites_e": {"O1": -1.14, "O2": -1.08, "O3": -1.07}, "mean_basin_volumes_Å3": {"Bi": 16.5, "Mn": 6.4, "O": 11.6}}, "ground_state": {"method": "r²SCAN+U", "program": "our DFT code", "energy_above_hull_meV_per_atom": 72, "magnetic_order": "ferromagnetic"}, "notes_on_the_results": {"notes": ["The remaining notes are on the crystal's structure and ground state.", "The ground state's Fermi level lies about 0.2 eV below a gap of about 1.9 eV, with 2 holes between them for every 29 atoms.", "The crystal comes out as a metal with its U, which suits insulators: a U favours moments, and an order of charges or orbitals that would open a gap can be missed."]}, "run_times": {"this_property": ["Our DFT code, r²SCAN+U single point with Bader charges (29 atoms, 256 k-points, spin-polarised): 63 s on 16 vCPUs (AMD EPYC)."]}}